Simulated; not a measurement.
{"formula": "KMnVCl6", "space_group": "P312", "property": "refractive index and optical absorption", "method": {"name": "r²SCAN+U+rVV10 by independent particles, moved to HSE06's gap, without excitons, local fields, phonons or spin–orbit coupling", "program": "dft", "known_error": "We have no test on magnets, and in our tests on 54 other crystals with direct gaps over 1.2 eV, it missed the refractive index measured below the gap by 3% on average."}, "notes": ["In a magnet one shift for all transitions is crude, and those within an ion's own shell, which colour many such crystals, are missing.", "HSE06 can hold up moments and open a false gap in a compound that is really a metal, as many with one d electron or a mixed valence are.", "The onsets share the error of HSE06's gap. In our tests on 44 magnetic insulators of 3d metals, HSE06 missed the measured gap, mostly an edge of absorption, by 0.7 eV on average, and was usually too wide.", "The remaining notes are on the crystal's structure and ground state.", "In our tests on five chlorides and bromides, the gap in r²SCAN with a U was up to 1.5 eV too narrow.", "r²SCAN+U+rVV10 can choose the wrong magnetic order, or give one to a crystal that really has none."], "caution": "The crystal's structure or ground state is in some doubt; see the notes after the results.", "structure": {"cell": {"a": 6.394, "c": 6.761}, "sites": [["K", "1a", 0, 0, 0], ["Mn", "1d", "1/3", "2/3", 0.5], ["V", "1f", "2/3", "1/3", 0.5], ["Cl", "6l", 0.3713, 0.0162, 0.2964]], "relaxed_in": "r²SCAN+U+rVV10 (U = 1.7 eV on Mn and 1 eV on V)", "starting_structure": "a calculated one from the Alexandria database"}, "values": {"refractive_index_at_long_wavelengths": 1.75, "electronic_permittivity": 3.05, "refractive_index_at_589_nm": 1.8, "refractive_index_at_589_nm_by_polarisation": {"across c": 1.82, "along c": 1.75}, "birefringence_at_long_wavelengths": 0.044, "birefringence_at_589_nm": 0.068, "abbe_number": null, "onset_of_direct_absorption_at_1_per_μm_eV": 2.66, "onset_above_band_gap_eV": 0.17, "onset_of_direct_absorption_at_10_per_μm_eV": 4.72, "direct_absorption_at_589_nm_per_μm": 0, "efficiency_of_an_ideal_solar_cell_0.5_μm_thick_by_direct_absorption_percent": 6.8}, "ground_state": {"method": "r²SCAN+U+rVV10", "program": "dft", "energy_above_hull_meV_per_atom": 17, "magnetic_order": "ferromagnetic", "kind_of_order_is_decided_in_this_method": false}, "notes_on_the_results": {"notes": ["Every transition is moved up by 1.27 eV, which makes the least direct gap 2.65 eV, as in HSE06. The band gap in HSE06 is 2.49 eV, and without phonons nothing is absorbed between the two.", "The transition across r²SCAN+U+rVV10's least direct gap, at K, is weak: its Kane energy 2|p|²/m is 0.02 eV, as a mean over polarisations (0.03 across c and 0.00 along c). No transition at that point up to 3.0 eV higher has a mean Kane energy of 1 eV.", "Some polarisation reaches 1 per μm at 2.66 eV, and at 3.04 eV all of them do, a spread of 0.38 eV. By axis, it is first reached at 2.66 eV across c and 3.04 eV along c.", "Up to 10 eV, the mean ε₂, smoothed by 0.1 eV, has 5 peaks, of which the lowest in energy and the most prominent are 0.47 at 3.0 eV, 0.55 at 4.7 eV, 3.3 at 6.7 eV and 2.5 at 8.0 eV.", "The mean index rises by 0.0744 from 656 to 486 nm, for an Abbe number of 10.7, which doesn't count, since the crystal absorbs at or near those wavelengths.", "Sunlight (AM1.5G) offers 6.3 mA/cm² above the band gap of 2.49 eV, of which a film 500 nm thick on a mirror, with no reflection at its front, absorbs 3.4 by direct transitions. With only the radiative loss of a perfect absorber with that gap, a film's efficiency would be 6.8%.", "The remaining notes are on the crystal's structure and ground state.", "The magnetic order is undecided, since the lowest states are too close to rank with confidence.", "The gap depends on the order: in r²SCAN+U+rVV10 and on the same k-points, another state, with opposed spins and no net moment, has a gap that is 0.06 eV wider."]}, "run_times": {"this_property": ["HSE06 single point with band energies (9 atoms, 48 k-points, bands at 6 k-points, spin-polarised): 46 s on 16 vCPUs (AMD EPYC).", "r²SCAN+U+rVV10 single point with independent-particle optics (9 atoms, 192 k-points, 97 bands, k·p interpolation between the k-points, spin-polarised): 74 s on 4 vCPUs (AMD EPYC).", "r²SCAN+U+rVV10 single point with independent-particle optics (9 atoms, 192 k-points, 1 k-point for the optics, 25 empty bands, spin-polarised): 87 s on 4 vCPUs (AMD EPYC).", "Together these used 23 vCPU-minutes."]}}